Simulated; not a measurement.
{"formula": "ZnInMoF6", "space_group": "P312", "property": "Bader charges", "method": {"name": "r²SCAN+U (U = 2.7 eV on Mo), with Bader's analysis of the density", "program": "our DFT code", "known_error": "In our tests on over 100 crystals, our DFT code's and VASP's mean charges of an element differed by 0.01 e in the median, and by about 0.3 e at most, in perchlorates, where our DFT code's match a calculation with all the electrons."}, "notes": ["A Bader charge is not an oxidation state: in a salt it's usually smaller, and in an alloy it also counts how the atoms share the space.", "Our own script averages the atoms' charges, and gives any maximum of the density on a bond between two like atoms of a non-metal or metalloid to those atoms.", "The remaining notes are on the crystal's structure and ground state.", "The gap in r²SCAN+U may be too narrow, but a U on Mo or W can also open a gap in a crystal that is really a metal.", "r²SCAN+U can choose the wrong magnetic order, or give one to a crystal that really has none."], "caution": "The crystal's structure or ground state is in some doubt; see the notes after the results.", "values": {"mean_charges_e": {"Zn": 1.51, "In": 0.99, "Mo": 2.16, "F": -0.78}, "mean_basin_volumes_Å3": {"Zn": 8.8, "In": 30.8, "Mo": 13.3, "F": 15.9}}, "structure": {"cell": {"a": 5.499, "c": 5.883}, "sites": [["Zn", "1a", 0, 0, 0], ["In", "1d", "1/3", "2/3", 0.5], ["Mo", "1e", "2/3", "1/3", 0], ["F", "6l", 0.3293, 0.0308, 0.1842]], "relaxed_in": "r²SCAN+U (U = 2.7 eV on Mo)", "starting_structure": "a calculated one from the Alexandria database"}, "ground_state": {"method": "r²SCAN+U", "program": "our DFT code", "energy_above_hull_meV_per_atom": 63, "magnetic_order": "ferromagnetic", "kind_of_order_is_decided_in_this_method": false}, "notes_on_the_results": {"notes": ["The basins leave out 4% of the cell, where the density is under 0.001 electrons per bohr³.", "The remaining notes are on the crystal's structure and ground state.", "The lowest calculated mixture of competing phases rests on the fitted energy of Mo, with which that metal's compounds are usually off by 0.1 eV for each of its atoms, and seldom by over 0.3. Alloys and other metal-rich compounds of Mo are left out in r²SCAN+U, and one of them might lower the mixture.", "The magnetic order is undecided, since the lowest states are too close to rank with confidence.", "The gap depends on the order: in r²SCAN+U and on the same k-points, another state, with opposed spins and no net moment, has a gap that is 0.21 eV wider."]}, "run_times": {"this_property": ["Our DFT code, r²SCAN+U single point with Bader charges (9 atoms, 384 k-points, spin-polarised): 63 s on 4 vCPUs (AMD EPYC)."]}}